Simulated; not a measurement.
{"formula": "Sr2PbMnO6", "space_group": "P2_1/c", "property": "band gap", "method": {"name": "HSE06, without phonons or spin–orbit coupling, but for the values that name the coupling", "program": "dft", "known_error": "In our tests on 44 magnetic insulators of 3d metals, HSE06 missed the measured gap, mostly an edge of absorption, by 0.7 eV on average, and was usually too wide."}, "notes": ["The least direct gap is taken within one spin.", "That is with the moments along c, and is only an estimate, since a magnet's band edges may be other states in the two methods.", "Coordinates of k are in the reciprocal axes of the conventional cell.", "The remaining notes are on the crystal's structure and ground state.", "r²SCAN+U can choose the wrong magnetic order, or give one to a crystal that really has none."], "values": {"band_gap_eV": 1.63, "gap_type": "indirect", "valence_top_at": "zone-boundary point k = (0.5, 0, 0)", "conduction_bottom_at": "Γ", "least_direct_gap_eV": 1.88, "least_direct_gap_at": "Γ", "band_gap_with_spin_orbit_eV": 1.64, "sizes_of_the_largest_moments_within_atomic_spheres_μB": {"Mn": 2.68}}, "structure": {"cell": {"a": 5.677, "b": 5.657, "c": 9.78, "beta": 125.17}, "sites": [["Sr", "4e", 0.257, 0.028, 0.7512], ["Pb", "2a", 0, 0, 0], ["Mn", "2d", 0.5, 0, 0.5], ["O", "4e", 0.1968, 0.0117, 0.2652], ["O", "4e", 0.2704, 0.7051, 0.036], ["O", "4e", 0.3342, 0.2325, 0.0367]], "relaxed_in": "r²SCAN+U (U = 1.7 eV on Mn)", "starting_structure": "a calculated one from the Alexandria database"}, "ground_state": {"method": "r²SCAN+U", "program": "dft", "energy_above_hull_meV_per_atom": 50, "band_gap_eV": 1.01, "band_gap_with_spin_orbit_eV": 1.02, "magnetic_order": "ferromagnetic"}, "notes_on_the_results": {"notes": ["Both edges belong to the majority spin.", "The gap with spin–orbit coupling is HSE06's, plus the 0.01 eV that the coupling adds to the gap in r²SCAN+U on this structure."]}, "run_times": {"this_property": ["HSE06 single point with band energies (20 atoms, 36 k-points, bands at 7 k-points, spin-polarised): 82 s on 16 vCPUs (Intel Xeon)."]}}